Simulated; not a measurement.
{"formula": "As", "space_group": "Im-3m", "property": "plasma frequency and Fermi velocity", "method": {"name": "r²SCAN", "program": "The DFT code and BoltzTraP2 26.3.1", "known_error": "In our tests on 28 metals, its plasma frequencies missed the measured ones by 13% in the median and were mostly too high, most of all in the magnets Fe and FeSn, at 1.7 and 2.6 times the measured."}, "notes": ["BoltzTraP2 interpolated the bands from 364 irreducible k-points. The sums over the Fermi surface are at 300 K, without spin–orbit coupling. The plasma frequency is Drude's, unscreened. All electrons are taken to have one mean free path λ, which isn't calculated. Correlations that make electrons heavier are left out."], "values": {"plasma_frequency_eV": 13.15, "rms_fermi_velocity_1e5_m_per_s": 15.5, "resistivity_times_mean_free_path_1e-16_ohm_m2": 4.45}, "structure": {"cell": {"a": 3.35}, "sites": [["As", "2a", 0, 0, 0]], "relaxed_in": "r²SCAN", "starting_structure": "a calculated one from the Materials Cloud three-dimensional crystals database, as copied in the data set Massive Atomic Diversity"}, "ground_state": {"method": "r²SCAN", "program": "dft", "energy_above_hull_meV_per_atom": 623, "magnetic_order": "none"}, "notes_on_the_results": {"notes": ["On their own k-mesh, these sums have 0.52 states per eV and atom at the Fermi level.", "The remaining notes are on the crystal's structure and ground state.", "The crystal lies 623 meV per atom above another structure of this formula, one from the Materials Project in space group R-3m, whose strongest bonds, judged by their lengths, form layers."]}, "run_times": {"this_property": ["r²SCAN single point with band energies, 3 runs (1 atom, 14×14×14 k-mesh): from 4 s (bands at 145 k-points) to 5 s (bands at 320 k-points) on 4 vCPUs (AMD EPYC), summing to 14 s.", "BoltzTraP2, band interpolation and Boltzmann transport, 2 runs (1 atom, 3 bands): 8 s (145 irreducible k-points) and 8 s (364 irreducible k-points) on 4 vCPUs (AMD EPYC).", "Together these used 2.0 vCPU-minutes."]}}